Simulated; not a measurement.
{"formula": "LaMnIrGe2", "space_group": "I-4m2", "property": "magnetocrystalline anisotropy and orbital moments", "method": {"name": "r²SCAN with spin–orbit coupling, in the projected form, by second variation, summed by tetrahedra", "program": "dft", "known_error": "On 20 ferromagnetic metals in our tests, given their measured structures and orders, it had the measured easy direction for 16 and the anisotropy constant within a factor of two for 10, but another order can reverse its sign. r²SCAN has no unique form for spins that can tilt. On 60 random magnets with small cells, in the DFT code but with smearing, older PAW data and coarser k-meshes, the spin–orbit part in its multicollinear form, which we trust less, differed from the projected form's by a median of 21%, and had the other sign for 6. In the projected form, second variation came within 10% of self-consistent runs for 56 of the 58 of those that had both."}, "notes": ["In the calculated order, spins are opposed in half of the Mn–Mn pairs at 4.15 Å and in all at 5.86 Å. The real crystal's pattern can be another.", "With so heavy an element, second variation can be a third off a self-consistent result.", "The anisotropy is for 0 K, and includes the dipolar energy. We haven't tested the orbital moments against measurements.", "The remaining notes are on the crystal's structure and ground state.", "r²SCAN can give a metal moments that are too large, or that the real one lacks, and can choose the wrong order."], "caution": "The crystal's structure or ground state is in some doubt; see the notes after the results.", "values": {"anisotropy_constant_MJ_per_m3": 2.5, "anisotropy_energy_meV_per_magnetic_atom": 1.5, "easy_axis": "b", "hard_axis": "[0.06 0 1]", "direction_is_clear_of_the_k_point_error": true, "orbital_moments_μB": {"spins along b": {"Mn": 0.045, "Ir": 0.008}, "spins along [1 0 −0.01]": {"Mn": 0.053, "Ir": 0.006}}}, "structure": {"cell": {"a": 4.147, "c": 10.955}, "sites": [["La", "2a", 0, 0, 0], ["Mn", "2c", 0, 0.5, 0.25], ["Ir", "2d", 0, 0.5, 0.75], ["Ge", "4e", 0, 0, 0.3793]], "relaxed_in": "r²SCAN", "starting_structure": "a calculated one from the Alexandria database"}, "ground_state": {"method": "r²SCAN", "program": "dft", "energy_above_hull_meV_per_atom": 0, "magnetic_order": "antiferromagnetic"}, "notes_on_the_results": {"notes": ["Spin–orbit coupling is added to the collinear state by second variation. In r²SCAN the spin moments within atomic spheres are Mn ±3.57; Ge ±0.05 and 0.00 μB.", "The easiest direction is b. Spins along [1 0 −0.01] cost 1.47 meV per magnetic atom more, and along [0.06 0 1], the hardest, 3.86. The barrier between the first two is K = 2.50 MJ/m³, to within about 0.17 from the k-points and how they are summed. The order has less symmetry than the crystal, and this is for the domain whose spins are reversed by the shortest step along a and kept by that along b.", "In meV per magnetic atom, the energy along [1 0 −0.01] less that along b is made of +1.22 from spin–orbit coupling in second variation with smearing, +0.20 from removing the smearing and +0.05 from the dipolar fields between the atoms (without a sample's shape). Half the change in each element's spin–orbit energy is La −0.05, Mn −0.14, Ir +1.30, Ge −0.03. That splits what two elements cause together equally between them, and would add up to the first part if second order were exact.", "Orbital moments are means over a site's atoms, projected on orthogonalised (Löwdin) atomic orbitals, in second variation, and positive where parallel to the atom's spin.", "The dipolar part is summed over the spin density of the run without spin–orbit coupling. It leaves out each atom's field on itself, taking an atom to be all the points that lie nearest to it.", "In its projected form, r²SCAN sees the spin density only along the direction that is being tested, so a tilt of the spins away from that direction has no exchange field.", "The finest k-mesh has 6,480 points. The directions' energies are summed on it by tetrahedra, which have no smearing but converge more slowly with the k-mesh. The density, the spin and orbital moments and the elements' shares have a Gaussian smearing of 0.1 eV. The PAW data and the cutoff, of 627 eV, are the defaults of the DFT code.", "The remaining notes are on the crystal's structure and ground state.", "In its magnetic order, a distortion shifts atoms by up to 0.01 Å, which is averaged out in the structure that is given."]}, "run_times": {"this_property": ["r²SCAN single point (10 atoms, 240 k-points, spin-polarised): 33 s on 8 vCPUs (Intel Xeon).", "NumPy and SciPy, dipolar sum over the spin density: 4 s on 8 vCPUs (Intel Xeon).", "r²SCAN single point with force-theorem magnetic anisotropy, continued from the converged state, 2 runs (10 atoms, 240 k-points, spin-polarised): 9.5 min (1,920-point k-mesh for the non-self-consistent bands) and 26 min (6,480-point k-mesh for the non-self-consistent bands) on 8 vCPUs (Intel Xeon).", "Together these used 4.8 vCPU-hours."]}}